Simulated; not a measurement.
{"material": "amorphous SiO₂/largely crystalline HfO₂ with an oxide layer of 75% Ga and 25% Nb", "family": "dipole layers between amorphous silica and largely crystalline hafnia", "design": {"dopant": "Nb", "codopant": "Ga", "share": 75}, "added_cations_1e14_per_cm2": {"Ga": 5.44, "Nb": 1.81}, "method": "Learned potentials made this structure. NEP89 quenched the two films, and PET-MAD relaxed them, and then, with every mass set to 25 u, melted the middle of the stack at 5000 K, held it at 3200 K for 4.5 ps, cooled it to 1400 K in 9 ps and then to 100 K, and relaxed it. r²SCAN at 500 eV (PAW, Γ point, dipole correction) then relaxed it for up to 12 steps, towards 0.12 eV/Å. Atoms tagged 0 stayed where the potentials put them, and those tagged 2 moved as one body. The undoped stacks' and crystalline oxides' values were calculated beforehand in the DFT code, with the same PAW files. A threshold shift is the vacuum step of a blank, which is the same stack with a layer of HfO₂, less this stack's.", "check_against_measurements": "This method missed its check: for six elements, differences between mean shifts were 0.32 V off, where 0.25 was allowed and predicting no change gives 0.44. That supports a large change's direction, and not its size. The other quantities are unchecked. No measured shift was compared for Ga. No measured shift was compared for Nb.", "limits": "There is no silicon channel, gate metal or fixed charge, and the layer was put at the interface by hand. The potentials have no explicit long-range electrostatics. PET-MAD's energies favour large dipoles more than r²SCAN's do, so it probably exaggerates differences between layers. The slab's free faces can set its gap. The melt's height is fixed by an assumed volume for each oxide, which the added thickness mostly repeats.", "note": "This is one small glass. Its step scatters from glass to glass by 0.6 to 1.2 V, depending on the layer, so only the mean of many is a prediction. A state's shares are as the DFT code divides it among the atoms, and another division would give other shares.", "zero_of_the_shifts": "The blank only adds HfO₂ to HfO₂, which should shift nothing, yet its vacuum step lies 0.26 ± 0.05 V from that of the stack with no layer, for an unknown cause. So the zero of these shifts is unsure by about that much, and those from the blank were mostly more negative than the measured ones.", "threshold_shift_of_all_cells_V": {"mean": 0.107, "standard_error": 0.062, "cells": 126, "mean_from_the_stack_with_no_layer": 0.369}, "r2SCAN": {"vacuum_step_hafnia_less_silica_eV": -1.207, "slab_gap_eV": 3.524, "highest_filled_state_shares": {"O": 0.96, "Si": 0.0, "Hf": 0.04, "Ga": 0.0, "Nb": 0.0}, "lowest_empty_state_shares": {"O": 0.38, "Si": 0.01, "Hf": 0.08, "Ga": 0.1, "Nb": 0.44}, "threshold_shift_V": -0.188, "largest_force_left_eV_per_angstrom": 0.061, "dopants": {"Ga": {"effective_coordination_number": 4.13, "oxygen_bond_angstrom": 1.877, "share_of_its_oxygens_on_Si": 0.24, "share_of_its_oxygens_on_Hf": 0.8}, "Nb": {"effective_coordination_number": 4.47, "oxygen_bond_angstrom": 1.917, "share_of_its_oxygens_on_Si": 0.5, "share_of_its_oxygens_on_Hf": 0.3}}, "Si_O_Si_bridges": 41, "oxygens_on_one_Si": 14, "O_O_bonds": 0}, "structure_from_the_learned_potentials": {"cell_angstrom": [10.5, 10.5, 29.0], "elements": "O O Si O Si O O O O O Si Si O O O O O O O Si O O Si O O O O O Si O O O O Si O Si O Si O O Si O O O Si O O O Si O Si Si Si Si Si O O O O O O O O O Si Si Si Si O Si O Si O O O Hf O O O O O O O Hf Hf O O O O O Hf Hf O O O O O O Hf Hf O O Hf O Hf O O Hf Hf O Hf Hf O O Hf O Hf O O Hf O O O O O O Hf O Hf O O Hf O O O Hf O Hf Hf O O Hf Hf O Ga Nb O Ga O O O O O O Ga O O O O Ga Nb O Ga O O Ga", "tags": "1110110010000111110001001100101010111010100110110100000000110000011111112122121211122221112122111121111112211221122212222121222211221112112221121111111111111111111111", "positions_angstrom": [[5.078, 5.011, 11.716], [10.066, 3.902, 9.034], [1.249, 0.683, 9.313], [2.556, 7.418, 8.765], [4.266, 0.7, 14.278], [8.661, 5.725, 14.554], [2.048, 0.667, 7.938], [3.734, 3.728, 6.004], [1.378, 9.633, 9.843], [0.396, 8.59, 7.72], [4.088, 7.032, 8.415], [5.14, 9.681, 6.886], [4.251, 5.845, 7.327], [4.892, 1.647, 15.476], [7.285, 8.679, 12.62], [0.69, 1.579, 13.597], [0.518, 7.284, 10.245], [4.973, 7.64, 12.097], [7.866, 5.01, 7.616], [4.957, 4.532, 6.689], [5.914, 10.472, 8.087], [8.157, 10.358, 9.75], [1.022, 4.642, 8.578], [4.654, 8.32, 7.625], [8.966, 2.188, 10.73], [6.225, 8.804, 10.13], [7.579, 8.41, 7.916], [7.849, 2.363, 8.355], [0.901, 2.308, 15.033], [9.134, 9.117, 5.844], [3.327, 0.972, 13.04], [1.551, 3.405, 7.666], [0.374, 5.672, 12.435], [1.189, 8.236, 9.069], [10.089, 0.019, 11.705], [1.235, 6.116, 11.159], [7.191, 6.541, 11.153], [7.139, 3.821, 8.435], [7.045, 4.208, 10.003], [9.204, 5.132, 5.472], [4.266, 6.375, 11.368], [6.347, 9.361, 5.81], [3.873, 10.435, 6.213], [1.678, 5.018, 9.981], [6.45, 7.941, 11.474], [7.524, 7.031, 5.729], [7.422, 4.374, 12.634], [1.782, 1.369, 10.685], [2.306, 0.413, 6.354], [7.545, 0.705, 12.246], [7.704, 5.474, 6.067], [7.001, 9.549, 8.91], [0.225, 5.644, 5.86], [2.143, 3.384, 6.124], [7.676, 8.526, 6.291], [5.615, 3.677, 7.906], [6.231, 4.824, 5.66], [2.024, 1.841, 5.621], [4.677, 6.524, 9.792], [10.317, 1.239, 8.794], [0.423, 7.21, 5.404], [0.58, 5.734, 7.454], [1.295, 9.807, 5.689], [1.266, 4.502, 5.296], [0.193, 8.676, 6.129], [6.691, 5.001, 11.346], [7.363, 4.862, 14.183], [9.33, 2.471, 9.178], [2.716, 6.488, 11.736], [8.691, 0.64, 11.103], [5.771, 10.415, 14.029], [7.268, 10.095, 13.379], [9.146, 6.954, 21.87], [0.65, 8.906, 15.947], [7.396, 9.707, 23.643], [5.649, 8.418, 23.264], [3.88, 0.306, 20.133], [2.15, 4.435, 21.68], [3.818, 8.352, 20.023], [3.9, 2.025, 23.702], [9.125, 8.497, 17.426], [3.88, 3.188, 19.407], [3.999, 5.654, 19.883], [9.152, 3.176, 23.268], [0.398, 0.591, 22.169], [5.654, 4.426, 21.683], [0.402, 2.025, 23.697], [2.276, 5.833, 17.956], [0.398, 0.342, 20.043], [7.295, 3.103, 19.892], [9.147, 8.419, 23.262], [9.127, 9.453, 19.524], [3.893, 9.709, 23.638], [7.397, 7.267, 23.69], [3.536, 7.363, 15.394], [0.129, 1.356, 16.141], [4.196, 4.723, 16.059], [4.963, 8.574, 17.761], [7.398, 5.836, 22.164], [7.462, 1.723, 18.374], [7.367, 0.335, 19.949], [9.118, 2.944, 18.103], [5.524, 9.461, 19.582], [9.276, 5.972, 18.114], [2.067, 9.56, 19.559], [3.895, 7.269, 23.69], [3.898, 4.464, 23.635], [2.069, 4.43, 19.54], [0.403, 1.795, 18.398], [0.393, 9.71, 23.634], [3.896, 5.838, 22.164], [9.371, 10.12, 16.163], [7.377, 5.609, 19.936], [7.402, 2.022, 23.704], [3.898, 0.591, 22.176], [0.4, 4.465, 23.631], [5.579, 10.025, 16.365], [5.652, 9.677, 21.685], [2.148, 6.957, 21.866], [5.652, 3.173, 23.27], [2.151, 1.705, 21.881], [9.319, 0.44, 18.151], [5.648, 6.951, 21.873], [0.298, 8.345, 19.422], [2.145, 9.681, 21.68], [9.15, 4.43, 21.68], [2.151, 3.176, 23.266], [5.651, 1.702, 21.888], [2.166, 4.563, 16.205], [7.377, 0.366, 16.662], [9.148, 1.705, 21.884], [7.399, 0.588, 22.177], [0.439, 5.568, 20.061], [7.335, 8.344, 19.392], [0.446, 3.081, 19.924], [2.147, 8.421, 23.259], [1.727, 9.312, 13.315], [5.726, 4.32, 19.441], [0.397, 5.84, 22.158], [7.402, 4.463, 23.638], [9.142, 9.68, 21.683], [9.235, 4.392, 19.554], [0.419, 7.387, 17.439], [0.398, 7.269, 23.686], [3.575, 7.14, 18.642], [5.262, 6.766, 15.845], [6.058, 5.887, 14.424], [3.817, 1.519, 18.738], [8.479, 10.046, 14.434], [6.051, 6.086, 17.603], [1.576, 3.441, 17.755], [7.022, 3.608, 15.122], [6.303, 8.276, 15.625], [5.374, 0.607, 18.177], [10.392, 5.487, 14.196], [2.246, 8.318, 17.922], [6.035, 3.149, 17.737], [0.359, 3.846, 14.995], [2.427, 2.655, 15.394], [5.456, 3.343, 15.973], [1.392, 0.384, 12.366], [0.898, 6.188, 15.69], [2.293, 8.779, 15.039], [2.216, 0.726, 18.238], [3.641, 10.069, 15.339], [7.629, 6.792, 18.411]]}, "structure_after_r2SCAN": {"cell_angstrom": [10.5, 10.5, 29.0], "elements": "O O Si O Si O O O O O Si Si O O O O O O O Si O O Si O O O O O Si O O O O Si O Si O Si O O Si O O O Si O O O Si O Si Si Si Si Si O O O O O O O O O Si Si Si Si O Si O Si O O O Hf O O O O O O O Hf Hf O O O O O Hf Hf O O O O O O Hf Hf O O Hf O Hf O O Hf Hf O Hf Hf O O Hf O Hf O O Hf O O O O O O Hf O Hf O O Hf O O O Hf O Hf Hf O O Hf Hf O Ga Nb O Ga O O O O O O Ga O O O O Ga Nb O Ga O O Ga", "tags": "1110110010000111110001001100101010111010100110110100000000110000011111112122121211122221112122111121111112211221122212222121222211221112112221121111111111111111111111", "positions_angstrom": [[5.043, 4.996, 11.699], [10.07, 3.905, 9.027], [1.2, 0.683, 9.274], [2.556, 7.418, 8.765], [4.184, 0.776, 14.082], [8.539, 5.875, 14.478], [2.048, 0.667, 7.938], [3.734, 3.728, 6.004], [1.351, 9.646, 9.839], [0.396, 8.59, 7.72], [4.088, 7.032, 8.415], [5.14, 9.681, 6.886], [4.251, 5.845, 7.327], [4.828, 1.798, 15.168], [7.262, 8.693, 12.593], [0.68, 1.68, 13.518], [0.498, 7.289, 10.211], [4.948, 7.641, 12.07], [7.866, 5.01, 7.616], [4.957, 4.532, 6.689], [5.914, 10.472, 8.087], [8.171, 10.361, 9.696], [1.022, 4.642, 8.578], [4.654, 8.32, 7.625], [8.976, 2.2, 10.7], [6.228, 8.798, 10.12], [7.579, 8.41, 7.916], [7.849, 2.363, 8.355], [0.843, 2.495, 14.91], [9.134, 9.117, 5.844], [3.252, 1.037, 12.843], [1.551, 3.405, 7.666], [0.302, 5.723, 12.357], [1.189, 8.236, 9.069], [10.008, 0.035, 11.691], [1.218, 6.133, 11.123], [7.162, 6.521, 11.168], [7.139, 3.821, 8.435], [7.04, 4.199, 10.003], [9.204, 5.132, 5.472], [4.243, 6.368, 11.356], [6.347, 9.361, 5.81], [3.873, 10.435, 6.213], [1.685, 5.024, 9.97], [6.433, 7.93, 11.46], [7.524, 7.031, 5.729], [7.366, 4.354, 12.644], [1.689, 1.433, 10.616], [2.306, 0.413, 6.354], [7.402, 0.73, 12.087], [7.704, 5.474, 6.067], [7.001, 9.549, 8.91], [0.225, 5.644, 5.86], [2.143, 3.384, 6.124], [7.676, 8.526, 6.291], [5.615, 3.677, 7.906], [6.231, 4.824, 5.66], [2.024, 1.841, 5.621], [4.673, 6.517, 9.787], [10.28, 1.229, 8.717], [0.423, 7.21, 5.404], [0.58, 5.734, 7.454], [1.295, 9.807, 5.689], [1.266, 4.502, 5.296], [0.193, 8.676, 6.129], [6.659, 4.98, 11.34], [7.273, 4.96, 14.152], [9.333, 2.475, 9.149], [2.694, 6.484, 11.725], [8.643, 0.66, 11.05], [5.645, 10.415, 13.871], [7.161, 10.152, 13.254], [8.937, 7.321, 21.655], [0.478, 9.146, 15.795], [7.187, 10.073, 23.429], [5.44, 8.784, 23.049], [3.699, 0.682, 19.924], [1.942, 4.801, 21.466], [3.581, 8.716, 19.851], [3.691, 2.391, 23.488], [8.943, 8.778, 17.269], [3.649, 3.52, 19.187], [3.803, 6.006, 19.71], [8.944, 3.542, 23.053], [0.189, 0.957, 21.955], [5.445, 4.792, 21.469], [0.193, 2.391, 23.482], [2.174, 6.122, 17.74], [0.193, 0.69, 19.844], [7.107, 3.473, 19.619], [8.938, 8.785, 23.048], [8.92, 9.772, 19.338], [3.685, 10.075, 23.423], [7.189, 7.633, 23.476], [3.416, 7.498, 15.268], [-0.021, 1.622, 16.004], [4.073, 4.904, 15.87], [4.795, 8.661, 17.622], [7.189, 6.202, 21.949], [7.271, 2.017, 18.151], [7.155, 0.681, 19.736], [8.912, 3.236, 17.895], [5.294, 9.748, 19.411], [9.055, 6.268, 17.915], [1.869, 9.913, 19.356], [3.686, 7.635, 23.475], [3.689, 4.83, 23.421], [1.865, 4.769, 19.341], [0.203, 2.119, 18.222], [0.185, 10.076, 23.42], [3.688, 6.204, 21.949], [9.231, 10.382, 16.021], [7.175, 5.959, 19.771], [7.193, 2.389, 23.49], [3.69, 0.957, 21.961], [0.191, 4.832, 23.417], [5.461, 10.113, 16.195], [5.443, 10.043, 21.471], [1.94, 7.323, 21.651], [5.444, 3.539, 23.056], [1.942, 2.071, 21.667], [9.132, 0.742, 17.966], [5.439, 7.317, 21.659], [0.104, 8.697, 19.24], [1.937, 10.047, 21.465], [8.942, 4.796, 21.466], [1.942, 3.543, 23.051], [5.442, 2.068, 21.674], [2.025, 4.824, 16.027], [7.199, 0.564, 16.5], [8.94, 2.071, 21.669], [7.191, 0.954, 21.962], [0.248, 5.937, 19.819], [7.128, 8.671, 19.179], [0.222, 3.43, 19.737], [1.938, 8.787, 23.045], [1.67, 9.368, 13.215], [5.504, 4.655, 19.205], [0.188, 6.206, 21.944], [7.194, 4.829, 23.424], [8.933, 10.046, 21.469], [9.024, 4.7, 19.342], [0.223, 7.662, 17.302], [0.19, 7.636, 23.471], [3.4, 7.477, 18.454], [5.127, 6.85, 15.7], [5.957, 5.984, 14.282], [3.668, 1.849, 18.474], [8.358, 10.225, 14.306], [5.89, 6.183, 17.482], [1.326, 3.792, 17.574], [6.933, 3.776, 15.174], [6.221, 8.343, 15.549], [5.116, 0.74, 17.924], [10.26, 5.675, 14.086], [2.048, 8.626, 17.74], [5.676, 3.26, 17.586], [0.324, 4.038, 14.797], [2.345, 2.848, 15.353], [5.254, 3.47, 15.782], [1.325, 0.443, 12.288], [0.73, 6.435, 15.546], [2.161, 8.914, 14.967], [2.026, 1.074, 18.049], [3.536, 10.21, 15.201], [7.416, 7.09, 18.237]]}, "run_times": ["melt and quench of 2 cells with the learned potential PET-MAD, 64 runs (166 atoms): 2,062 to 4,913 s each on 4 vCPUs (AMD EPYC, Intel Xeon).", "r²SCAN relaxation, 128 runs (166 atoms): 105 to 1,262 s each on 16 vCPUs (AMD EPYC, Intel Xeon).", "HSE06 single point, 4 runs (166 atoms): 441 to 734 s each on 16 vCPUs (AMD EPYC)."]}